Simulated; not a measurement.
{"formula": "LaSc(BO3)2", "space_group": "R-3", "property": "elastic stiffness", "method": {"name": "r²SCAN, from the stresses under strains of about 1% with the atoms relaxed, at 0 K", "program": "dft", "known_error": "In our tests of r²SCAN on semiconductors and insulators without moments, the bulk modulus was typically 6% from the measured one (167 crystals), and the shear modulus 4%, mostly too high (57)."}, "notes": ["The constants are the independent ones, in Voigt's notation, with x along a and y in the plane of a and b.", "The first three moduli are a polycrystal's, as Hill's means of Reuss's and Voigt's bounds, and they give the sound speeds and the Debye temperature. The hydrostatic bulk modulus is a single crystal's, in the limit of zero pressure. The minimum conductivity is Cahill's estimate of what vibrations alone would carry in the same solid fully disordered, at high temperature, and isn't the crystal's.", "An elastically stable crystal can still have unstable vibrations.", "The remaining notes are on the crystal's structure and ground state.", "The gap in r²SCAN is typically 20 to 30% too narrow, by our tests."], "caution": "Some of these results are doubtful; see the notes after them.", "structure": {"cell": {"a": 4.978, "c": 16.524}, "sites": [["La", "3a", 0, 0, 0], ["Sc", "3b", 0, 0, 0.5], ["B", "6c", 0, 0, 0.2413], ["O", "18f", 0.0379, 0.4145, 0.9101]], "relaxed_in": "r²SCAN", "starting_structure": "a calculated one, made by putting other elements into a structure from the Materials Project or the Crystallography Open Database and relaxing it with the learned potential PET-OMat"}, "values": {"bulk_modulus_GPa": 144, "shear_modulus_GPa": 51.4, "young_modulus_GPa": 138, "poisson_ratio": 0.34, "elastically_stable": true, "elastic_constants_GPa": {"C11": 276, "C12": 120, "C13": 105, "C33": 154, "C44": 46.8, "C14": 22.9, "C15": -20.0}, "density_g_per_cm3": 4.24, "hydrostatic_bulk_modulus_GPa": 137, "bulk_modulus_bounds_GPa": [137, 152], "shear_modulus_bounds_GPa": [43.5, 59.3], "universal_anisotropy_index": 1.9, "bulk_over_shear_modulus": 2.81, "young_moduli_along_x_y_z_GPa": [159, 159, 98.8], "linear_compressibilities_along_x_y_z_per_TPa": [1.27, 1.27, 4.75], "longitudinal_sound_speed_km_per_s": 7.09, "transverse_sound_speed_km_per_s": 3.48, "mean_sound_speed_km_per_s": 3.91, "debye_temperature_K": 511, "minimum_lattice_thermal_conductivity_W_per_m_K": 1.5}, "ground_state": {"method": "r²SCAN", "program": "dft", "energy_above_hull_meV_per_atom": 16, "magnetic_order": "none"}, "notes_on_the_results": {"notes": ["The crystal is so anisotropic that its polycrystal's shear modulus, and what follows from that, is only a rough guide."]}, "run_times": {"this_property": ["r²SCAN relaxation in a fixed cell for the elastic constants, 5 runs (10 atoms, 196 k-points): from 6 s (1 step) to 23 s (5 steps) on 16 vCPUs (AMD EPYC), summing to 62 s."]}}